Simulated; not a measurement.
{"material": "amorphous ZrSiO₄", "defect": "Hf in place of Zr", "method": "These results are calculated by density functional theory, in the hybrid HSE06 unless a key names another functional. The film is modelled by 6 periodic cells, with no surface, which were chosen from 8 for a low energy, a wide gap and few dangling bonds. First the learned potential PET-MAD-S 1.6 quenched them from the melt at about 70 K/ps, with springs to keep hot anions from pairing. r²SCAN then aged each by keeping whichever of over 100 local disturbances lowered it, and r²SCAN+rVV10 relaxed it to zero stress. Plain r²SCAN then relaxed its atoms once more. Each site is a random Zr atom of a cell. The film only relaxes about the defect, and isn't melted or annealed with it, so an impurity that was there during growth may be bonded otherwise. Our plane-wave PAW DFT code relaxed each charge at fixed volume and spin, first in r²SCAN (500 eV) from distorted starts and from the neighbouring charges' structures, and then in HSE06 (450 eV) from the best of those, at Γ. Spin–orbit coupling and zero-point motion are left out. Charged cells have Kumagai and Oba's correction, and vertical levels that of Gake et al., both in our own code, with the film's dielectric constants from perturbation theory in r²SCAN, at Γ in one to three of its cells.", "known_error": "In our tests, mostly on vacancies, H and main-group guests in oxides and nitrides, a site's thermodynamic level in HSE06 moved by 0.05 eV in VASP at the same structures (root mean square), by 0.2 in a cell four times as large, and by 0.2 with 60% more starts, which moved a mean of six sites by 0.1. Most hardly moved, and a few by 1 eV or more. Those starts moved HSE06's vertical levels by 0.4 eV, and formation energies in both HSE06 and r²SCAN by 0.2, apart from two sites in Si₃N₄. Where we compared them, HSE06's gaps of such cells lay from about 1.5 eV under measured ones (SiO₂ and AlN) to about 1 over (Nb₂O₅), so whether a level near an edge is in a real film's gap isn't settled.", "check_against_measurements": "In HSE06, eleven vertical levels in amorphous oxides were 0.9 eV from measured absorption, photoemission and detrapping energies (root mean square), which misses our bar of 0.6, though an absorption also has the attraction that these leave out. The error in a change was 1.2 eV, against 2.1 for predicting none. HSE06's thermodynamic levels in two silicate glasses failed against redox potentials in melts: under 80% of pairs were in order, and changes were worse than predicting none. A melt compensates each charge and these cells don't, and the errors follow the defect's charge, by about 1 eV for each unit.", "definitions": "A level is the Fermi level at which two relaxed charges are equal in energy, whatever barrier lies between them. A vertical level keeps the atoms of its first charge, and has no attraction between electron and hole. Each method's edges are its own highest filled and lowest empty levels of the same cell with nothing added. They can be tail states, and they and the film's own traps can lie on the miscoordinated atoms that a fast quench leaves. U is the level at which a charge gains an electron less that at which it loses one. It is given only at sites where every carrier is on or beside the defect, and the spin on the Hf changes in both steps with no bond between anions made or broken, so its mean needn't be the difference of the mean levels. A carrier counts as spread if under about half of it lies in a sphere of 15 atoms' volume. So small a cell can't hold a shallow, hydrogen-like state. A state with no unpaired electron is spin-restricted. Each method has its own state of each charge, which is the lowest that it found, except that one with a spread carrier has to be 0.7 eV lower to count, and one with a carrier trapped elsewhere 0.5 eV. Charges that weren't tried can be lower, as the film itself can trap further carriers. A bond is any contact within 0.45 Å of the covalent radii's sum that no third atom bridges at over 80°. Formation energies have the Fermi level at the method's own valence edge, and exchange atoms with hcp Hf and ω-Zr. They leave out what the glass itself gained, where undoing the defect shows a gain. If the Hf held all the change, its formal valence would be the charge plus 4. An atom's spin or share is that in its Voronoi cell.", "charges_tried": ["+1", "0", "−1"], "site": "3 of 6", "place_angstrom": [9.36, 5.58, 7.84], "bonds_of_the_Zr_that_was_there_in_r2scan": "O at 1.92, O at 1.99, O at 2.00, O at 2.12, O at 2.34, O at 2.41 Å", "the_host_cells_atoms_by_number_of_bonds_in_r2scan": {"O": {"2": 35, "3": 36, "4": 1}, "Si": {"4": 18}, "Zr": {"5": 2, "6": 12, "7": 4}}, "structure_before_relaxing_made_from_the_r2scan_host": {"lattice_angstrom": [[10.848, -0.002, -0.094], [0.002, 11.508, -0.171], [-0.094, -0.176, 11.243]], "positions_angstrom": {"O1": [0.78, 3.13, 5.16], "O2": [8.02, 4.83, 6.69], "O3": [3.99, 6.51, 6.01], "O4": [7.89, 0.67, 5.81], "O5": [2.69, 11.34, 8.39], "O6": [3.62, 6.67, 0.74], "O7": [9.21, 7.22, 9.17], "O8": [5.0, 9.96, 8.96], "O9": [8.06, 8.43, 2.76], "O10": [6.27, 6.5, 0.48], "O11": [8.39, 2.78, 8.98], "O12": [2.01, 3.77, 9.98], "O13": [9.93, 1.72, 6.6], "O14": [1.41, 6.09, 8.55], "O15": [4.26, 0.64, 5.85], "O16": [6.31, 8.15, 7.55], "O17": [3.59, 4.4, 3.79], "O18": [5.92, 10.49, 6.37], "O19": [2.33, 8.51, 7.72], "O20": [8.98, 3.4, 0.19], "O21": [10.34, 4.21, 2.33], "O22": [10.35, 4.62, 9.74], "O23": [9.97, 0.84, 4.06], "O24": [1.38, 7.99, 1.55], "O25": [10.65, 4.18, 7.25], "O26": [-0.04, 9.41, 8.21], "O27": [10.43, 7.43, 3.07], "O28": [1.72, 0.41, 10.93], "O29": [10.73, 1.99, 9.95], "O30": [5.35, 2.07, 4.16], "O31": [4.7, 7.31, 9.29], "O32": [9.02, 5.8, 1.0], "O33": [6.46, 0.85, 8.43], "O34": [1.26, 10.71, 3.89], "O35": [2.81, 1.86, 3.83], "O36": [6.04, 3.16, 10.44], "O37": [8.55, 5.71, 4.28], "O38": [10.49, 9.04, 5.04], "O39": [7.59, 8.79, 5.36], "O40": [4.85, 2.76, 1.59], "O41": [5.09, 6.25, 2.82], "O42": [9.86, 6.91, 6.44], "O43": [4.05, 2.05, 8.38], "O44": [5.1, 8.67, 1.5], "O45": [7.59, 5.12, 9.41], "O46": [1.25, 6.22, -0.11], "O47": [9.02, -0.09, 9.77], "O48": [3.81, 4.74, 8.21], "O49": [2.45, 8.43, 10.49], "O50": [1.62, 5.68, 3.09], "O51": [8.16, 10.02, 7.68], "O52": [7.44, 3.96, 2.23], "O53": [3.29, 8.52, 3.32], "O54": [0.8, 0.64, 2.0], "O55": [7.84, 10.41, 0.95], "O56": [4.06, 1.56, -0.35], "O57": [8.59, 3.05, 4.76], "O58": [6.32, 4.44, 4.81], "O59": [9.15, 1.08, 1.29], "O60": [1.45, 2.14, 7.64], "O61": [3.57, 10.86, 1.86], "O62": [10.12, 10.1, 2.32], "O63": [6.59, 1.1, 0.5], "O64": [7.26, 12.07, 2.9], "O65": [7.05, 8.5, 10.0], "O66": [6.07, 3.52, 7.81], "O67": [5.33, 10.14, 3.67], "O68": [1.95, 2.95, 1.56], "O69": [1.73, 7.52, 5.07], "O70": [9.23, 8.39, 0.35], "O71": [3.9, 3.2, 6.08], "O72": [0.03, 9.95, 10.64], "Si73": [4.3, 9.6, 2.57], "Si74": [7.0, 9.33, 6.71], "Si75": [9.64, 3.15, 10.04], "Si76": [2.3, 7.48, 0.33], "Si77": [6.91, 3.65, 9.17], "Si78": [5.07, 7.05, 1.38], "Si79": [0.38, 2.84, 6.69], "Si80": [5.72, 8.52, 9.04], "Si81": [8.79, 9.31, 1.65], "Si82": [0.07, 11.42, 3.08], "Si83": [4.45, 3.42, 7.59], "Si84": [8.87, 4.24, 1.58], "Si85": [7.67, 0.48, 1.53], "Si86": [1.13, 5.06, 9.76], "Si87": [9.09, 1.59, 5.17], "Si88": [3.94, 2.0, 4.99], "Si89": [7.89, 4.5, 5.12], "Si90": [5.47, 2.21, 0.18], "Zr91": [10.52, 0.35, 11.28], "Zr92": [8.9, 7.65, 4.44], "Zr93": [1.15, 8.77, 3.56], "Zr94": [3.38, 6.45, 4.18], "Zr95": [7.85, 6.7, 10.78], "Zr96": [2.25, 1.83, 9.44], "Zr97": [9.21, 9.27, 9.5], "Zr98": [0.13, 6.18, 1.83], "Zr99": [3.42, 6.66, 7.9], "Zr100": [1.64, 3.61, 3.38], "Zr101": [8.28, 0.62, 8.04], "Zr102": [1.72, 9.8, 9.26], "Zr103": [4.66, 0.03, 7.9], "Zr104": [5.54, 4.06, 3.07], "Zr105": [2.9, 1.21, 1.49], "Zr106": [0.54, 8.17, 6.65], "Zr107": [6.13, 11.68, 4.51], "Hf108": [9.36, 5.58, 7.84]}}, "gap_in_hse06_ev": 5.61, "gap_in_r2scan_ev": 4.39, "levels": [{"charges": "+1/0", "above_valence_edge_in_hse06_ev": 0.44, "below_conduction_edge_in_hse06_ev": 5.17, "above_valence_edge_in_r2scan_ev": -0.03, "notes_on_hse06": ["Here the spin changes on the atoms beside the Hf, and hardly on the Hf itself."]}, {"charges": "0/−1", "above_valence_edge_in_hse06_ev": 5.15, "below_conduction_edge_in_hse06_ev": 0.46, "above_valence_edge_in_r2scan_ev": 4.28, "notes_on_hse06": ["Here a carrier lies mainly on the film's atoms beyond the defect's first neighbours at charge −1, in a trap that the film has anyway or that the defect made."]}], "vertical_levels": [{"from_charge": "+1", "to_charge": "0", "above_valence_edge_in_hse06_ev": 2.23, "below_conduction_edge_in_hse06_ev": 3.38}], "states_in_hse06": [{"charge": "+1", "unpaired_electrons": 1, "carriers": "on or beside the defect", "lowest_of_the_charges_tried_at_fermi_levels": "below 0.44 eV", "formation_energy_in_r2scan_ev": -0.14, "correction_included_in_hse06_ev": 0.23, "bonds_of_the_added_Hf": "O at 1.97, O at 2.00, O at 2.03, O at 2.03, O at 2.24, O at 2.28, O at 2.85 Å", "atoms_with_most_spin": [{"atom": "O25", "spin": 0.48, "from_the_added_atom_angstrom": 2.0, "bonds": "Si at 1.65, Hf at 2.03 Å"}, {"atom": "O2", "spin": 0.44, "from_the_added_atom_angstrom": 2.0, "bonds": "Si at 1.66, Hf at 2.00 Å"}], "other_minima": [{"uncorrected_energy_over_this_in_hse06_ev": -0.29, "unpaired_electrons": 1, "carriers": "some trapped elsewhere in the film"}, {"uncorrected_energy_over_this_in_hse06_ev": 0.05, "unpaired_electrons": 1}], "unpaired_electrons_tried_in_either_method": [1], "starts": {"HSE06": 3, "r²SCAN": 9}, "largest_force_ev_per_angstrom": 0.015, "relaxed_positions_of_atoms_that_moved_over_0.15_angstrom": {"O2": [8.29, 4.54, 6.71], "O25": [10.48, 4.17, 7.12], "O37": [8.7, 5.7, 4.36], "O40": [4.94, 2.97, 1.61], "O52": [7.5, 4.09, 2.29], "O55": [7.68, 10.43, 1.07], "O58": [6.45, 4.48, 4.89], "O60": [1.4, 2.31, 7.72], "O70": [9.13, 8.51, 0.3], "Si89": [8.03, 4.43, 5.07]}}, {"charge": "0", "unpaired_electrons": 0, "lowest_of_the_charges_tried_at_fermi_levels": "above 0.44 eV and below 5.15 eV", "formation_energy_in_r2scan_ev": -0.17, "bonds_of_the_added_Hf": "O at 1.91, O at 1.97, O at 1.99, O at 2.10, O at 2.33, O at 2.40 Å", "unpaired_electrons_tried_in_either_method": [0], "starts": {"HSE06": 2, "r²SCAN": 8}, "largest_force_ev_per_angstrom": 0.015, "relaxed_positions_of_atoms_that_moved_over_0.15_angstrom": {"O55": [7.69, 10.4, 1.04]}}, {"charge": "−1", "unpaired_electrons": 1, "carriers": "some trapped elsewhere in the film", "lowest_of_the_charges_tried_at_fermi_levels": "above 5.15 eV", "formation_energy_in_r2scan_ev": 4.11, "correction_included_in_hse06_ev": 0.07, "bonds_of_the_added_Hf": "O at 1.92, O at 1.98, O at 2.00, O at 2.07, O at 2.33, O at 2.39 Å", "atoms_with_most_spin": [{"atom": "Zr97", "spin": 0.45, "from_the_added_atom_angstrom": 4.1, "bonds": "O at 2.11, O at 2.15, O at 2.17, O at 2.20, O at 2.29, O at 2.36, O at 2.36 Å"}, {"atom": "Zr91", "spin": 0.2, "from_the_added_atom_angstrom": 6.4, "bonds": "O at 2.00, O at 2.04, O at 2.10, O at 2.14, O at 2.15, O at 2.18 Å"}], "unpaired_electrons_tried_in_either_method": [1], "starts": {"HSE06": 2, "r²SCAN": 8}, "largest_force_ev_per_angstrom": 0.025, "relaxed_positions_of_atoms_that_moved_over_0.15_angstrom": {"O40": [4.91, 2.92, 1.58], "O47": [9.15, -0.03, 9.57], "O55": [7.59, 10.36, 1.1], "O59": [9.05, 0.96, 1.18], "O72": [0.16, 9.86, 10.54], "Zr91": [10.44, 0.21, 11.2], "Zr105": [2.76, 1.15, 1.44]}}]}